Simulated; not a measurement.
{"material": "Tl(0001) on NiSi(011) (MnP structure)", "family": "metal films on silicides and a germanide", "design": {"metal": "Tl(0001)", "substrate": "NiSi(011)"}, "interface": "Tl(0001) on NiSi(011) (MnP structure)", "metal_structure": "hcp", "model": "A clean film on a clean face, at 0 K. It is strained to a common cell with at least six of its atoms to a layer, and never to a smaller one or a multiple of that, even where the two lattices match, so it usually meets the face at many different sites. The work of adhesion is the work to part them, or twice the metal's surface energy if that is less. The contact angle follows from it by the Young–Dupré equation.", "method": "r²SCAN+rVV10 with PAW at 450 eV, in the DFT code. The learned potential PET-MAD searched for the face's reconstruction and the film's placing, and DFT relaxed the lowest that it found, with the ceramic's lower half held and the film's outer layers rigid. There is no dipole correction. Each material's crystal and surface energy, and an insulator's band edges, were calculated once beforehand, and aren't among this design's timed runs.", "check_against_measurements": {"summary": "No measurement of wetting was found for these crystals, so the values are unchecked. On insulating oxides and halides, the same method's changes were 0.73 J/m² off, against 0.84 for predicting none.", "properties": {}}, "work_of_adhesion_J_per_m2": 0.94, "work_to_part_J_per_m2": 1.48, "work_to_part_before_sides_relax_J_per_m2": 1.63, "work_to_part_by_PET_MAD_J_per_m2": 1.19, "given_back_as_sides_relax_J_per_m2": {"film": 0.14, "ceramic": 0.01}, "contact_angle_degrees": 0, "metal_surface_energy_J_per_m2": 0.47, "ceramic_surface_energy_mean_of_both_faces_J_per_m2": 1.97, "first_layer_above_highest_ceramic_atom_angstrom": 2.16, "first_layer_to_nearest_ceramic_atom": {"Tl–Si": {"least_angstrom": 2.77, "mean_angstrom": 2.93, "film_atoms": 13, "film_atoms_near_the_least": 12, "near_means_within_angstrom": 0.35}, "Tl–Ni": {"least_angstrom": 2.79, "mean_angstrom": 3.34, "film_atoms": 13, "film_atoms_near_the_least": 6, "near_means_within_angstrom": 0.35}}, "in_the_top_angstrom_of_a_cell_of_the_bare_face": "2 Si and 4 Ni", "area_angstrom2": 132.3, "film_principal_strains": [0.0294, -0.0626], "angle_as_laid_between_film_shortest_in_plane_bond_and_face_shortest_repeat_degrees": 17.6, "k_mesh": [3, 3, 1], "crystals": ["NiSi is indexed in Pnma, with a = 5.106 Å, b = 3.337 Å, c = 5.549 Å, as DFT relaxed it. It started from the Crystallography Open Database's entry 2300558, which PET-MAD relaxed first."], "structure_relaxed_by_PET_MAD": {"cell_angstrom": [[10.213, 6.475, 0.0], [-10.213, 6.475, 0.0], [0.0, 0.0, 29.407]], "elements": ["Si", "Si", "Si", "Si", "Si", "Si", "Si", "Si", "Ni", "Ni", "Ni", "Ni", "Ni", "Ni", "Ni", "Ni", "Ni", "Ni", "Ni", "Ni", "Ni", "Ni", "Ni", "Ni", "Si", "Si", "Si", "Si", "Si", "Si", "Si", "Si", "Si", "Si", "Si", "Si", "Si", "Si", "Si", "Si", "Ni", "Ni", "Ni", "Ni", "Ni", "Ni", "Ni", "Ni", "Ni", "Ni", "Ni", "Ni", "Ni", "Ni", "Ni", "Ni", "Si", "Si", "Si", "Si", "Si", "Si", "Si", "Si", "Si", "Si", "Si", "Si", "Si", "Si", "Si", "Si", "Ni", "Ni", "Ni", "Ni", "Ni", "Ni", "Ni", "Ni", "Ni", "Ni", "Ni", "Ni", "Ni", "Ni", "Ni", "Ni", "Si", "Si", "Si", "Si", "Si", "Si", "Si", "Si", "Tl", "Tl", "Tl", "Tl", "Tl", "Tl", "Tl", "Tl", "Tl", "Tl", "Tl", "Tl", "Tl", "Tl", "Tl", "Tl", "Tl", "Tl", "Tl", "Tl", "Tl", "Tl", "Tl", "Tl", "Tl", "Tl", "Tl", "Tl", "Tl", "Tl", "Tl", "Tl", "Tl", "Tl", "Tl", "Tl", "Tl", "Tl", "Tl", "Tl", "Tl", "Tl", "Tl", "Tl", "Tl", "Tl", "Tl", "Tl", "Tl", "Tl", "Tl", "Tl"], "positions_angstrom": [[-1.682, 9.286, 5.5], [3.425, 2.811, 5.5], [3.425, 9.286, 5.5], [-1.682, 2.811, 5.5], [9.345, 6.049, 5.501], [4.239, 6.049, 5.501], [-5.974, 6.049, 5.501], [-0.868, 6.049, 5.501], [-5.103, 7.994, 6.281], [0.003, 1.52, 6.281], [0.003, 7.994, 6.281], [5.11, 7.994, 6.281], [-2.553, 11.231, 6.278], [2.553, 4.756, 6.278], [2.553, 11.231, 6.278], [-2.553, 4.756, 6.278], [-0.064, 10.596, 6.485], [5.042, 4.122, 6.485], [-5.17, 4.122, 6.485], [-0.064, 4.122, 6.485], [-2.487, 7.359, 6.486], [-7.593, 7.359, 6.486], [2.62, 7.359, 6.486], [7.726, 7.359, 6.486], [6.036, 6.051, 7.211], [0.93, 6.051, 7.211], [-9.283, 6.051, 7.211], [-4.177, 6.051, 7.211], [-3.479, 9.289, 7.211], [1.627, 2.815, 7.211], [1.627, 9.289, 7.211], [-3.479, 2.815, 7.211], [-1.606, 10.757, 8.248], [3.5, 4.282, 8.248], [-6.713, 4.282, 8.248], [-1.606, 4.282, 8.248], [-0.946, 7.519, 8.248], [-6.053, 7.519, 8.248], [4.16, 7.519, 8.248], [-0.946, 1.044, 8.248], [-5.066, 9.448, 8.989], [0.041, 2.973, 8.989], [0.041, 9.448, 8.989], [5.147, 9.448, 8.989], [7.619, 6.211, 8.989], [2.513, 6.211, 8.989], [-7.7, 6.211, 8.989], [-2.594, 6.211, 8.989], [-0.034, 12.124, 9.331], [5.065, 5.654, 9.328], [-5.144, 5.655, 9.336], [-0.038, 5.657, 9.335], [-2.514, 8.889, 9.337], [2.59, 2.415, 9.334], [2.593, 8.893, 9.326], [-2.511, 2.42, 9.325], [-4.152, 7.564, 10.116], [0.946, 1.092, 10.095], [0.959, 7.57, 10.095], [6.053, 7.575, 10.07], [6.709, 4.333, 10.075], [1.601, 4.332, 10.092], [1.606, 10.804, 10.104], [-3.5, 4.334, 10.096], [-0.905, 9.06, 11.12], [-6.03, 9.056, 11.11], [4.186, 9.091, 11.103], [-0.915, 2.611, 11.107], [8.586, 5.824, 11.103], [3.469, 5.829, 11.109], [-6.747, 5.851, 11.117], [-1.63, 5.854, 11.114], [5.153, 4.524, 11.826], [0.063, 4.552, 11.854], [0.056, 11.002, 11.864], [-5.048, 4.548, 11.856], [-2.606, 7.78, 11.879], [-7.736, 7.778, 11.873], [2.519, 7.777, 11.86], [7.607, 7.775, 11.812], [-2.54, 10.361, 12.048], [2.568, 3.886, 12.07], [2.58, 10.39, 12.094], [-2.518, 3.914, 12.077], [0.01, 7.139, 12.091], [-5.126, 7.135, 12.109], [5.088, 7.135, 12.044], [-0.036, 0.67, 12.08], [-4.242, 9.112, 12.897], [0.833, 2.644, 12.89], [0.924, 9.086, 12.904], [6.015, 9.099, 12.842], [6.756, 5.841, 12.832], [1.719, 5.855, 12.884], [-8.578, 5.867, 12.897], [-3.419, 5.856, 12.903], [0.189, 15.916, 15.588], [2.492, 18.195, 15.501], [4.252, 20.722, 14.646], [3.375, 14.831, 14.548], [5.656, 17.483, 15.248], [-1.762, 13.631, 14.611], [6.42, 13.897, 15.446], [8.784, 16.496, 14.563], [1.038, 12.334, 15.669], [-3.064, 16.723, 15.318], [-0.827, 19.176, 14.616], [11.617, 15.279, 15.714], [4.035, 11.277, 14.538], [-2.357, 14.911, 18.282], [-0.067, 17.576, 18.326], [2.326, 19.952, 18.407], [0.781, 14.055, 18.409], [3.127, 16.429, 18.225], [5.481, 19.026, 18.256], [3.901, 12.986, 17.995], [6.253, 15.544, 18.38], [8.638, 17.916, 18.014], [-5.557, 15.943, 17.928], [6.985, 11.928, 18.352], [9.328, 14.453, 18.137], [1.587, 10.543, 18.475], [-0.313, 15.653, 21.149], [2.044, 18.144, 21.149], [4.4, 20.634, 21.149], [2.829, 14.657, 21.149], [5.186, 17.147, 21.149], [-2.67, 13.163, 21.149], [5.972, 13.661, 21.149], [8.329, 16.151, 21.149], [0.472, 12.167, 21.149], [-3.456, 16.649, 21.149], [-1.099, 19.14, 21.149], [11.471, 15.155, 21.149], [3.615, 11.171, 21.149], [-2.146, 15.155, 23.907], [0.211, 17.645, 23.907], [2.568, 20.136, 23.907], [0.996, 14.159, 23.907], [3.353, 16.649, 23.907], [5.71, 19.14, 23.907], [4.139, 13.163, 23.907], [6.496, 15.653, 23.907], [8.852, 18.144, 23.907], [-5.289, 16.151, 23.907], [7.281, 12.167, 23.907], [9.638, 14.657, 23.907], [1.782, 10.672, 23.907]]}, "structure_relaxed_by_DFT": {"cell_angstrom": [[10.213, 6.475, 0.0], [-10.213, 6.475, 0.0], [0.0, 0.0, 29.407]], "elements": ["Si", "Si", "Si", "Si", "Si", "Si", "Si", "Si", "Ni", "Ni", "Ni", "Ni", "Ni", "Ni", "Ni", "Ni", "Ni", "Ni", "Ni", "Ni", "Ni", "Ni", "Ni", "Ni", "Si", "Si", "Si", "Si", "Si", "Si", "Si", "Si", "Si", "Si", "Si", "Si", "Si", "Si", "Si", "Si", "Ni", "Ni", "Ni", "Ni", "Ni", "Ni", "Ni", "Ni", "Ni", "Ni", "Ni", "Ni", "Ni", "Ni", "Ni", "Ni", "Si", "Si", "Si", "Si", "Si", "Si", "Si", "Si", "Si", "Si", "Si", "Si", "Si", "Si", "Si", "Si", "Ni", "Ni", "Ni", "Ni", "Ni", "Ni", "Ni", "Ni", "Ni", "Ni", "Ni", "Ni", "Ni", "Ni", "Ni", "Ni", "Si", "Si", "Si", "Si", "Si", "Si", "Si", "Si", "Tl", "Tl", "Tl", "Tl", "Tl", "Tl", "Tl", "Tl", "Tl", "Tl", "Tl", "Tl", "Tl", "Tl", "Tl", "Tl", "Tl", "Tl", "Tl", "Tl", "Tl", "Tl", "Tl", "Tl", "Tl", "Tl", "Tl", "Tl", "Tl", "Tl", "Tl", "Tl", "Tl", "Tl", "Tl", "Tl", "Tl", "Tl", "Tl", "Tl", "Tl", "Tl", "Tl", "Tl", "Tl", "Tl", "Tl", "Tl", "Tl", "Tl", "Tl", "Tl"], "positions_angstrom": [[-1.682, 9.286, 5.5], [3.425, 2.811, 5.5], [3.425, 9.286, 5.5], [-1.682, 2.811, 5.5], [9.345, 6.049, 5.501], [4.239, 6.049, 5.501], [-5.974, 6.049, 5.501], [-0.868, 6.049, 5.501], [-5.103, 7.994, 6.281], [0.003, 1.52, 6.281], [0.003, 7.994, 6.281], [5.11, 7.994, 6.281], [-2.553, 11.231, 6.278], [2.553, 4.756, 6.278], [2.553, 11.231, 6.278], [-2.553, 4.756, 6.278], [-0.064, 10.596, 6.485], [5.042, 4.122, 6.485], [-5.17, 4.122, 6.485], [-0.064, 4.122, 6.485], [-2.487, 7.359, 6.486], [-7.593, 7.359, 6.486], [2.62, 7.359, 6.486], [7.726, 7.359, 6.486], [6.036, 6.051, 7.211], [0.93, 6.051, 7.211], [-9.283, 6.051, 7.211], [-4.177, 6.051, 7.211], [-3.479, 9.289, 7.211], [1.627, 2.815, 7.211], [1.627, 9.289, 7.211], [-3.479, 2.815, 7.211], [-1.606, 10.757, 8.248], [3.5, 4.282, 8.248], [-6.713, 4.282, 8.248], [-1.606, 4.282, 8.248], [-0.946, 7.519, 8.248], [-6.053, 7.519, 8.248], [4.16, 7.519, 8.248], [-0.946, 1.044, 8.248], [-5.066, 9.448, 8.989], [0.041, 2.973, 8.989], [0.041, 9.448, 8.989], [5.147, 9.448, 8.989], [7.619, 6.211, 8.989], [2.513, 6.211, 8.989], [-7.7, 6.211, 8.989], [-2.594, 6.211, 8.989], [-0.04, 12.118, 9.32], [5.062, 5.643, 9.316], [-5.149, 5.642, 9.314], [-0.043, 5.647, 9.322], [-2.51, 8.877, 9.324], [2.595, 2.406, 9.324], [2.597, 8.885, 9.317], [-2.507, 2.408, 9.316], [-4.149, 7.556, 10.111], [0.953, 1.089, 10.094], [0.963, 7.562, 10.09], [6.057, 7.569, 10.064], [6.701, 4.32, 10.081], [1.598, 4.326, 10.084], [1.599, 10.8, 10.097], [-3.508, 4.328, 10.092], [-0.907, 9.063, 11.128], [-6.021, 9.068, 11.116], [4.194, 9.086, 11.111], [-0.916, 2.615, 11.117], [8.578, 5.822, 11.114], [3.467, 5.827, 11.115], [-6.741, 5.852, 11.119], [-1.635, 5.856, 11.12], [5.161, 4.528, 11.846], [0.068, 4.549, 11.842], [0.06, 11.003, 11.872], [-5.048, 4.547, 11.868], [-2.617, 7.78, 11.883], [-7.727, 7.779, 11.871], [2.516, 7.771, 11.863], [7.605, 7.771, 11.821], [-2.544, 10.371, 12.06], [2.56, 3.892, 12.054], [2.576, 10.389, 12.075], [-2.53, 3.923, 12.065], [0.009, 7.139, 12.075], [-5.119, 7.15, 12.101], [5.091, 7.143, 12.034], [-0.03, 0.672, 12.072], [-4.242, 9.114, 12.918], [0.849, 2.637, 12.894], [0.921, 9.083, 12.899], [6.023, 9.093, 12.854], [6.742, 5.848, 12.862], [1.702, 5.852, 12.891], [-8.56, 5.869, 12.892], [-3.422, 5.858, 12.917], [0.153, 15.951, 15.564], [2.546, 18.139, 15.443], [4.26, 20.721, 14.663], [3.412, 14.853, 14.562], [5.728, 17.505, 15.314], [-1.678, 13.596, 14.565], [6.404, 13.86, 15.474], [8.804, 16.425, 14.571], [1.038, 12.319, 15.658], [-3.072, 16.679, 15.3], [-0.84, 19.17, 14.626], [11.627, 15.239, 15.695], [4.017, 11.294, 14.539], [-2.38, 14.897, 18.077], [-0.082, 17.642, 18.174], [2.323, 19.936, 18.263], [0.766, 14.123, 18.276], [3.152, 16.407, 18.043], [5.457, 19.1, 18.164], [3.904, 12.991, 17.863], [6.232, 15.594, 18.242], [8.616, 17.96, 17.844], [-5.588, 15.984, 17.808], [7.009, 11.93, 18.202], [9.291, 14.521, 17.965], [1.576, 10.567, 18.335], [-0.319, 15.658, 20.913], [2.038, 18.149, 20.913], [4.395, 20.639, 20.913], [2.824, 14.662, 20.913], [5.18, 17.152, 20.913], [-2.676, 13.168, 20.913], [5.966, 13.666, 20.913], [8.323, 16.156, 20.913], [0.467, 12.172, 20.913], [-3.461, 16.654, 20.913], [-1.104, 19.145, 20.913], [11.465, 15.16, 20.913], [3.609, 11.176, 20.913], [-2.152, 15.16, 23.671], [0.205, 17.651, 23.671], [2.562, 20.141, 23.671], [0.99, 14.164, 23.671], [3.347, 16.654, 23.671], [5.704, 19.145, 23.671], [4.133, 13.168, 23.671], [6.49, 15.658, 23.671], [8.847, 18.149, 23.671], [-5.294, 16.156, 23.671], [7.275, 12.172, 23.671], [9.632, 14.662, 23.671], [1.776, 10.678, 23.671]]}, "work_of_adhesion_is_capped": "The calculated work to part is larger than the metal's own work of cohesion, so the work of adhesion is the latter. The work to part is the interface's, and a margin of under about 0.1 J/m² doesn't settle which would break first.", "run_times": ["search of a film's placings with PET-MAD (148 atoms): 96 s on 16 vCPUs (AMD EPYC).", "r²SCAN+rVV10 relaxation of a slab, 5 runs (52 to 148 atoms): 150 to 894 s each on 16 vCPUs (AMD EPYC, Intel Xeon)."]}